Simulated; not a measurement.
{"material": "amorphous Ga₂₆Ge₂₅Se₄₉", "nominal_atomic_percent": {"Ga": 26.0, "Ge": 25.0, "Se": 49.0}, "how_its_cells_were_made": "A learned potential (a NEP) cooled 6 melts of about 100 atoms (starting temperature 1200 K) at 0.7 K/ps, under 0.3 GPa, and another, PET-MAD, annealed them. VASP, in r²SCAN+rVV10 without spin, then relaxed each glass's atoms and volume at 0 K. The melts were cooled under a load, which was chosen to bring six trial glasses near their measured densities. So fast a quench leaves more disorder than a real glass has, and the composition may really crystallise or unmix.", "cell": "Number 5 of 6. One cell's values scatter about the glass's.", "atoms_in_the_cell": {"Ga": 26, "Ge": 25, "Se": 49}, "structure": {"method": "A learned potential's quench, last relaxed in r²SCAN+rVV10 by our DFT code.", "cubic_cell_side_angstrom": 13.735, "positions_angstrom": {"Ga": [[6.47, 12.27, 3.7], [0.79, 3.09, 9.94], [8.09, 1.44, 12.24], [12.69, 5.98, 8.67], [9.38, 3.6, 4.61], [5.08, 13.72, 0.97], [13.2, 2.55, 7.0], [13.01, 12.92, 8.64], [7.81, 9.87, 10.46], [9.69, 0.66, 6.65], [7.75, 4.85, 0.68], [0.47, 9.62, 9.93], [0.04, 6.1, 12.54], [4.25, 5.15, 2.07], [13.46, 9.02, 1.73], [7.32, 7.22, 11.86], [6.84, 3.06, 6.5], [0.4, 11.37, 12.98], [5.27, 7.1, 9.37], [3.48, 1.68, 7.5], [11.29, 5.82, 2.03], [4.34, 13.13, 11.65], [4.39, 3.43, 12.62], [3.38, 7.66, 3.79], [5.68, 9.99, 7.27], [7.42, 11.91, 13.6]], "Ge": [[7.0, 13.5, 8.94], [4.09, 11.5, 8.37], [2.52, 12.39, 10.16], [0.9, 10.72, 3.17], [2.95, 9.98, 4.56], [1.03, 7.14, 0.82], [0.91, 5.36, 2.55], [2.35, 10.93, 6.77], [12.05, 0.63, 3.78], [1.42, 0.4, 1.19], [7.51, 7.24, 5.49], [13.51, 8.22, 5.07], [11.23, 2.17, 5.54], [9.24, 6.75, 9.17], [11.19, 3.41, 12.28], [10.08, 11.09, 2.6], [4.61, 3.92, 10.05], [13.05, 2.14, 1.91], [11.39, 10.89, 5.98], [11.11, 13.63, 13.49], [8.26, 13.58, 4.82], [13.08, 12.22, 4.6], [11.51, 9.1, 7.83], [9.17, 8.35, 7.19], [0.66, 12.71, 6.61]], "Se": [[4.56, 13.61, 3.22], [4.6, 3.7, 6.93], [0.75, 3.84, 12.18], [5.49, 10.32, 4.79], [5.2, 6.12, 3.99], [8.18, 1.86, 8.2], [9.85, 13.64, 2.95], [11.75, 7.97, 3.15], [6.06, 1.05, 10.9], [10.69, 12.51, 7.76], [9.48, 8.19, 11.15], [12.67, 4.26, 3.32], [7.49, 0.53, 0.66], [1.48, 6.35, 4.7], [8.34, 5.0, 6.44], [3.33, 6.02, 10.16], [7.65, 10.78, 1.99], [7.37, 2.17, 4.28], [1.98, 11.63, 1.2], [5.04, 11.59, 13.44], [2.44, 3.61, 2.3], [10.72, 4.87, 9.46], [1.5, 1.25, 6.07], [9.05, 5.23, 2.77], [5.66, 8.9, 11.02], [11.41, 5.94, 13.41], [7.17, 5.63, 9.95], [2.16, 10.27, 11.55], [9.3, 10.56, 4.88], [8.67, 11.71, 11.65], [13.13, 7.48, 10.56], [13.7, 0.06, 12.84], [2.89, 1.96, 9.83], [5.76, 3.55, 1.07], [1.3, 9.01, 7.77], [7.95, 10.32, 8.08], [12.33, 10.01, 13.62], [3.41, 1.1, 13.35], [0.72, 4.5, 7.93], [3.4, 7.38, 1.22], [8.61, 3.83, 12.41], [10.89, 2.23, 0.8], [5.33, 7.61, 7.03], [12.72, 1.58, 9.21], [7.11, 7.11, 0.42], [11.95, 6.92, 6.54], [5.01, 13.53, 7.25], [10.22, 0.85, 11.34], [12.59, 11.34, 10.36]]}}, "density": {"method": "The volume that VASP's r²SCAN+rVV10 gave after the learned potential's quench.", "known_error": "It was about 4% under the measured density in 32 chalcogenide glasses and films.", "g_per_cm3": 4.8}, "thermal_conductivity": {"method": "Calculated by the harmonic theory of Allen and Feldman, in r²SCAN+rVV10 without spin, by our plane-wave PAW DFT code. That relaxed the cell's atoms again at its volume, to 0.003 eV/Å, and found its force constants by perturbation theory, at 420 eV and Γ. They were interpolated to 4×4×4 wavevectors, with the long-ranged forces of the Born charges. A mode's diffusivity sums its couplings to the others by the heat flux, and we gave that sum's delta function a Gaussian's standard deviation of 0.49 meV, which is four spacings of the lower half of the modes. The modes have Bose–Einstein statistics, and the structure is frozen at every temperature. Anharmonicity, the long free paths of sound waves, any electrons' heat and a film's interfaces are left out.", "known_error": "It usually reads low, and it failed its check on changes. For about 35 chalcogenide glasses and films at room temperature, it gave a median of about 0.75 of the measured value, and 0.6 to 1.15 for eight in ten. Most bulk selenides read about 0.7, as did Ge₂Sb₂Te₅, the best-measured film, while one laboratory's films and two Te-rich glasses mostly read high. It followed the changes among bulk Ge–Ga–Se glasses, but among like tellurides it did worse than assuming none. Other temperatures are unchecked, and many such glasses soften or crystallise below 600 K.", "at_300_k_w_per_m_k": 0.235, "along_x_y_and_z_at_300_k_w_per_m_k": [0.238, 0.23, 0.235], "by_temperature_w_per_m_k": {"100 K": 0.199, "150 K": 0.219, "200 K": 0.228, "250 K": 0.232, "300 K": 0.235, "400 K": 0.237, "500 K": 0.239, "600 K": 0.239}}, "dielectric_response": {"method": "Perturbation theory in r²SCAN+rVV10 by our DFT code, on one shifted k-point, with the ions' part from the harmonic modes at Γ. One soft mode can dominate that part in a cell.", "known_error": "These weren't checked against measurements, and defect levels in a quenched cell's gap can inflate them. In 99 chalcogenide cells the electronic constant was a median 6% above that of a method in VASP, and the static one 9%.", "electronic_dielectric_constant": 9.13, "static_dielectric_constant": 15.2, "mean_born_charges_e": {"Ga": 2.48, "Ge": 1.29, "Se": -1.97}}, "run_times": ["r²SCAN+rVV10 relaxation, perturbation theory with a field and Allen–Feldman sums in our DFT code (100 atoms): 2,832 s on 16 vCPUs (AMD EPYC)."]}